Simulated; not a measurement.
{"formula": "Rb2Li2HfTe4", "space_group": "C222", "property": "spin–orbit splittings at the band edges", "method": {"name": "r²SCAN with spin–orbit coupling", "program": "dft", "known_error": "In our tests on 11 semiconductors with no atom heavier than tellurium, r²SCAN's split-off energies were typically 5% under the measured ones (in Carrier and Wei, arXiv:cond-mat/0403409), while its gaps are usually too narrow, and its spin splittings have had only one test against measurement (Sakano et al., arXiv:1205.3005)."}, "notes": ["The bands, and so the gap, were made self-consistent with spin–orbit coupling, with no atom moved.", "Coordinates of k are in the reciprocal axes of the conventional cell.", "The remaining notes are on the crystal's structure and ground state.", "The gap in r²SCAN+rVV10 is typically 20 to 30% too narrow, by our tests."], "structure": {"cell": {"a": 6.583, "b": 14.551, "c": 6.567}, "sites": [["Rb", "4k", 0.25, 0.25, 0.2566], ["Li", "2a", 0, 0, 0], ["Li", "2c", 0.5, 0, 0.5], ["Hf", "2b", 0, 0.5, 0], ["Te", "8l", 0.2403, 0.3941, 0.7601]], "relaxed_in": "r²SCAN+rVV10", "starting_structure": "a calculated one, made by putting other elements into a structure from the Materials Project or the Crystallography Open Database and relaxing it with the learned potential PET-OMat"}, "values": {"r²SCAN_gap_without_the_coupling_eV": 2.1, "r²SCAN_gap_with_the_coupling_eV": 2.05, "valence_top_at": "zone-boundary point k = (0, 0, 0.5)", "conduction_bottom_at": "zone-boundary point k = (0, 1, 0)", "valence_spin_splitting_meV": 0, "valence_spin_splitting_coefficient_α_eV_Å": 0.07, "conduction_spin_splitting_meV": 0, "conduction_spin_splitting_coefficient_α_eV_Å": 0.08}, "ground_state": {"method": "r²SCAN+rVV10", "program": "dft", "energy_above_hull_meV_per_atom": 2, "magnetic_order": "none"}, "notes_on_the_results": {"notes": ["Without the coupling, neither edge is a threefold level that lies clear of the other bands, so no split-off energy is given.", "Spins at the valence edge: the band's two branches lie within 1 meV of each other. Near the zone-boundary point k = (0, 0, 0.5) they part by 2αk, with a linear coefficient α of 0.07 eV Å across [0 1 0] and under 0.05 along it. The spins point towards the point or away from it, in a radial pattern, one way where k lies along [0 1 0] and the other way where it lies across that. Their component along any one axis makes up at most 54% of their squared length, with each direction of k weighted by its splitting squared. Rashba's pattern makes up 0% of the spins' squared length, with the same weights.", "Spins at the conduction edge: the band's two branches lie within 1 meV of each other. Near the zone-boundary point k = (0, 1, 0) they part by 2αk, with a linear coefficient α of 0.08 eV Å along [1 0 0] and next to nothing across it. The spins keep mostly to one axis, along [1 0 0]. Their component along it makes up 97% of their squared length, with each direction of k weighted by its splitting squared. Rashba's pattern makes up 0% of the spins' squared length, with the same weights."]}, "run_times": {"this_property": ["r²SCAN single point, 2 runs (9 atoms): 13 s (36 k-points) and 30 s (128 k-points) on 4 vCPUs (Intel Xeon).", "r²SCAN single point with band energies, 3 runs (9 atoms, 36 k-points): from 22 s (bands at 13 k-points) to 42 s (bands at 63 k-points) on 4 vCPUs (Intel Xeon), summing to 87 s.", "r²SCAN+SOC single point with band energies (9 atoms, 36 k-points, with a search for the band edges over many further k-points): 25 s on 16 vCPUs (AMD EPYC).", "Together these used 15 vCPU-minutes."]}}